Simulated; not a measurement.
{"formula": "La5V3O7Se6", "space_group": "Pmmn", "property": "surface energy and work function", "of": {"face": "(0 1 0)", "terminations": ["LaVOSe2, with O at 1.79 Å beneath it as cut", "O, with LaOSe at 0.36 Å beneath it as cut"]}, "method": {"name": "r²SCAN on a slab", "program": "dft", "known_error": "In our r²SCAN tests on four faces of Fe and Ni, work functions were 0.25 to 1.0 eV too low, and Fe's mean surface energy matched measurement; other magnets' are untested."}, "notes": ["The slab was started in the crystal's magnetic order, and no other was tried at the face.", "The surface stress is rough: in our test on one face of a metal, it went from 0.8 to 1.9 N/m with the mesh and the thickness.", "The moments are sizes, for each element's outermost atoms, however deep those lie. Each is within a sphere whose radius is about 0.4 of its atom's shortest bond, so a change in that bond at the face changes the value by that alone.", "The cut breaks 12.1 La–Se (3.07 to 3.23 Å), 4.9 La–O (2.44 to 2.51 Å) and 2.4 V–O (1.81 Å) bonds per nm², for the two new faces together.", "The slab's two sides differ, so its energy and stress are their means, and any pair of numbers is in the order of the terminations.", "The slab is bare and stoichiometric. A learned potential (PET-OMat) chose its cut and starting positions, from which r²SCAN relaxed it, with its middle held. A reconstruction may have been missed, and no other thickness was tried.", "The remaining notes are on the crystal's structure and ground state.", "One compound that might be among its lowest competing phases, La₁₃V₇O₁₅Se₁₆ (space group Cmc2_1, with 102 atoms in its primitive cell), went uncalculated, so the energy above the hull may be too low.", "Without a U, r²SCAN can turn an insulating oxide or halide with moments into a metal.", "r²SCAN can give a metal moments that are too large, or that the real one lacks, and can choose the wrong order."], "caution": "The crystal's structure or ground state is in some doubt; see the notes after the results.", "structure": {"origin_choice": 2, "cell": {"a": 3.917, "b": 18.22, "c": 10.526}, "sites": [["La", "2a", 0.25, 0.25, 0.2255], ["La", "4e", 0.25, 0.0847, 0.5906], ["La", "4e", 0.25, 0.6355, 0.0192], ["V", "2b", 0.25, 0.75, 0.3124], ["V", "4e", 0.25, 0.0572, 0.2517], ["O", "2b", 0.25, 0.75, 0.8998], ["O", "4e", 0.25, 0.1274, 0.1157], ["O", "4e", 0.25, 0.5024, 0.3944], ["O", "4e", 0.25, 0.6515, 0.2927], ["Se", "2a", 0.25, 0.25, 0.5347], ["Se", "2a", 0.25, 0.25, 0.8622], ["Se", "4e", 0.25, 0.0148, 0.8553], ["Se", "4e", 0.25, 0.6318, 0.6425]], "relaxed_in": "r²SCAN", "starting_structure": "a measured one from the Crystallography Open Database", "slab": {"atoms": 42, "thickness_A": 18.2, "surface_cell": {"a": 3.92, "b": 10.53, "gamma": 90.0}}}, "values": {"mean_surface_energy_J_per_m2": 0.85, "work_function_eV": [3.92, 3.91], "mean_tensile_surface_stress_averaged_over_directions_N_per_m": 2.1, "outer_atoms_move_out_from_slab_middle_A": [{"La": -0.12, "V": -0.2, "O": -0.07, "Se": 0.27}, {"O": -0.28}], "moment_within_spheres_of_topmost_atoms_μB": [{"V": 0.76}, {"V": 0.78}], "their_moment_within_spheres_in_the_crystal_μB": [{"V": 0.76}, {"V": 1.12}]}, "ground_state": {"method": "r²SCAN", "program": "dft", "energy_above_hull_meV_per_atom": 0, "magnetic_order": "ferromagnetic", "kind_of_order_is_decided_in_this_method": false}, "notes_on_the_results": {"notes": ["Another cut of this face gives 0.9 J/m², as the mean of its two sides.", "The remaining notes are on the crystal's structure and ground state.", "The magnetic order is undecided, since the lowest states are too close to rank with confidence.", "The ground state's Fermi level lies about 0.1 eV above a gap of about 0.6 eV, with 2 electrons between them for every 42 atoms."]}, "run_times": {"this_property": ["The learned potential PET-OMat, first guess at the structure, which DFT may not use (42 atoms): 8 s on 4 vCPUs (AMD EPYC).", "The learned potential PET-OMat, screening and relaxations of candidate slabs, 4 runs: from 55 s (at most 96 atoms, 1 face) to 4.3 min (at most 126 atoms, 7 faces) on 16 vCPUs (Intel Xeon), summing to 9.3 min.", "r²SCAN relaxation in a fixed cell, 4 runs (spin-polarised, cell with vacuum): from 61 s (42 atoms, 20 k-points, 6 steps) to 8.3 min (84 atoms, 20 k-points, 8 steps) on 16 vCPUs, summing to 16 min.", "r²SCAN single point, 7 runs (spin-polarised): from 51 s (42 atoms, 42 k-points, cell with vacuum) to 13 min (84 atoms, 42 k-points, cell with vacuum) on 16 vCPUs, summing to 48 min.", "Together these used 19 vCPU-hours.", "These runs were for 4 cuts of its faces together."]}}